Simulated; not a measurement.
{"formula": "Ca2LaAg2Al7", "space_group": "R-3m", "property": "surface energy and work function", "of": {"face": "(1 0 -1 1)", "termination": "half a plane of La, with Al at 0.36 Å beneath it as cut"}, "method": {"name": "r²SCAN on a slab", "program": "dft", "known_error": "In our r²SCAN tests, work functions were 0.2 eV too low on average and up to 0.7 (37 faces of 16 crystals), and five elements' mean surface energies within 21% of measurement; compounds' are untested."}, "notes": ["The surface stress is rough: in our test on one face of a metal, it went from 0.8 to 1.9 N/m with the mesh and the thickness.", "The cut leaves half of one plane on each side, and a face that ends in a whole plane can have very different values.", "The slab is bare and stoichiometric. A learned potential (PET-OMat) chose its cut and starting positions, from which r²SCAN relaxed it. A reconstruction may have been missed, and no other thickness was tried."], "structure": {"cell": {"a": 5.635, "c": 26.812}, "sites": [["Ca", "6c", 0, 0, 0.1428], ["La", "3a", 0, 0, 0], ["Ag", "6c", 0, 0, 0.3358], ["Al", "3b", 0, 0, 0.5], ["Al", "18h", 0.1635, 0.8365, 0.2508]], "relaxed_in": "r²SCAN", "starting_structure": "a calculated one from the Open Quantum Materials Database", "slab": {"atoms": 72, "thickness_A": 14.4, "surface_cell": {"a": 9.51, "b": 11.27, "gamma": 72.8}}}, "values": {"surface_energy_J_per_m2": 1.08, "work_function_eV": 2.96, "tensile_surface_stress_averaged_over_directions_N_per_m": 1.1, "outer_atoms_move_out_from_slab_middle_A": {"La": -0.3}}, "ground_state": {"method": "r²SCAN", "program": "dft", "energy_above_hull_meV_per_atom": 7, "magnetic_order": "none"}, "notes_on_the_results": {"notes": ["The cut breaks 15.6 Ca–Al (3.25 to 3.32 Å), 11.7 La–Al (3.58 Å), 7.8 Al–Al (2.76 Å), 5.9 La–Ag (3.25 Å), 3.9 Ag–Al (2.78 Å), 3.9 Ca–Ca (3.50 Å), 2.0 Ag–Ag (3.26 Å) and 2.0 Ca–La (3.83 Å) bonds per nm², for the two new faces together.", "Another cut of this face gives 1.07 J/m², as the mean of its two sides."]}, "run_times": {"this_property": ["The learned potential PET-OMat, first guess at the structure, which DFT may not use (12 atoms): 13 s on 4 vCPUs (AMD EPYC).", "The learned potential PET-OMat, screening and relaxations of candidate slabs, 3 runs (at most 112 atoms): from 46 s (1 face) to 2.6 min (12 faces) on 16 vCPUs, summing to 4.3 min.", "r²SCAN relaxation in a fixed cell, 5 runs (cell with vacuum): from 20 s (24 atoms, 49 k-points, 4 steps) to 2.9 min (72 atoms, 16 k-points, 5 steps) on 16 vCPUs, summing to 6.1 min.", "r²SCAN single point, 10 runs: from 16 s (12 atoms, 800 k-points) to 70 s (72 atoms, 30 k-points, cell with vacuum) on 16 vCPUs (AMD EPYC), summing to 6.5 min.", "Together these used 4.5 vCPU-hours.", "These runs were for 5 cuts of its faces together."]}}